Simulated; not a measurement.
{"formula": "C10H18N2O8Zn", "space_group": "P2_1/c", "property": "electric field gradients and quadrupole couplings", "method": {"name": "r²SCAN+rVV10", "program": "dft", "known_error": "In our tests on 74 crystals, 83 quadrupole couplings of various elements lay typically 10% from the measured ones, and within 25% four times in five, though small ones can be far off."}, "notes": ["The gradients are for atoms at rest. Vzz is the tensor's principal value of largest size. A coupling is the size of eQVzz/h, for the isotope's tabulated quadrupole moment Q (Stone, IAEA, INDC(NDS)-0833, 2021). A site's number counts its element's sites in the structure's order.", "Our tests had no ²H, and no ¹⁴N in a molecule. Where water or a CH₃, NH₃ or NH₄ group turns, a measured coupling is an average, and can be far smaller.", "The remaining notes are on the crystal's structure and ground state.", "The gap in r²SCAN+rVV10 is typically 20 to 30% too narrow, by our tests."], "caution": "The crystal's structure or ground state is in some doubt; see the notes after the results.", "structure": {"cell": {"a": 8.327, "b": 11.795, "c": 7.905, "beta": 114.98}, "sites": [["N", "4e", 0.4272, 0.2171, 0.0264], ["H", "4e", 0.1146, 0.7065, 0.5533], ["H", "4e", 0.1226, 0.6594, 0.745], ["H", "4e", 0.162, 0.2411, 0.9423], ["H", "4e", 0.3265, 0.1233, 0.4184], ["H", "4e", 0.3104, 0.6843, 0.2906], ["H", "4e", 0.374, 0.6289, 0.5176], ["H", "4e", 0.4514, 0.563, 0.364], ["H", "4e", 0.4686, 0.6216, 0.8747], ["H", "4e", 0.5286, 0.1601, 0.4082], ["Zn", "2a", 0, 0, 0], ["C", "4e", 0.0077, 0.0352, 0.3829], ["C", "4e", 0.0345, 0.5785, 0.9665], ["C", "4e", 0.2677, 0.1774, -0.0042], ["C", "4e", 0.418, 0.6437, 0.4075], ["C", "4e", 0.4541, 0.1646, 0.4932], ["O", "4e", 0.0183, 0.0802, 0.2449], ["O", "4e", 0.0773, 0.6731, 0.9265], ["O", "4e", 0.1451, 0.6391, 0.6349], ["O", "4e", 0.239, 0.0771, 0.0234]], "relaxed_in": "r²SCAN+rVV10", "starting_structure": "a measured one from the Crystallography Open Database"}, "values": {"sites": {"N": {"Vzz_1e21_V_per_m2": -7.27, "asymmetry": 0.09, "Vzz_axis": "at 90° to its shortest bond (to C)", "isotope": "14N", "quadrupole_coupling_size_MHz": 3.59, "highest_NQR_line_MHz": 2.78}, "H1": {"Vzz_1e21_V_per_m2": 3.09, "asymmetry": 0.11, "isotope": "2H", "quadrupole_coupling_size_MHz": 0.213, "highest_NQR_line_MHz": 0.166}, "H2": {"Vzz_1e21_V_per_m2": 2.85, "asymmetry": 0.13, "isotope": "2H", "quadrupole_coupling_size_MHz": 0.197, "highest_NQR_line_MHz": 0.154}, "H3": {"Vzz_1e21_V_per_m2": 2.54, "asymmetry": 0.09, "isotope": "2H", "quadrupole_coupling_size_MHz": 0.176, "highest_NQR_line_MHz": 0.136}, "H4": {"Vzz_1e21_V_per_m2": 2.7, "asymmetry": 0.08, "isotope": "2H", "quadrupole_coupling_size_MHz": 0.187, "highest_NQR_line_MHz": 0.144}, "H5": {"Vzz_1e21_V_per_m2": 2.76, "asymmetry": 0.07, "isotope": "2H", "quadrupole_coupling_size_MHz": 0.191, "highest_NQR_line_MHz": 0.146}, "H6": {"Vzz_1e21_V_per_m2": 2.67, "asymmetry": 0.07, "isotope": "2H", "quadrupole_coupling_size_MHz": 0.185, "highest_NQR_line_MHz": 0.142}, "H7": {"Vzz_1e21_V_per_m2": 2.8, "asymmetry": 0.05, "isotope": "2H", "quadrupole_coupling_size_MHz": 0.193, "highest_NQR_line_MHz": 0.147}, "H8": {"Vzz_1e21_V_per_m2": 2.67, "asymmetry": 0.08, "isotope": "2H", "quadrupole_coupling_size_MHz": 0.185, "highest_NQR_line_MHz": 0.142}, "H9": {"Vzz_1e21_V_per_m2": 2.75, "asymmetry": 0.08, "isotope": "2H", "quadrupole_coupling_size_MHz": 0.19, "highest_NQR_line_MHz": 0.147}, "Zn": {"Vzz_1e21_V_per_m2": -3.35, "asymmetry": 0.21, "isotope": "67Zn", "quadrupole_coupling_size_MHz": 9.89, "highest_NQR_line_MHz": 2.94}, "C1": {"Vzz_1e21_V_per_m2": 3.38, "asymmetry": 0.48}, "C2": {"Vzz_1e21_V_per_m2": 3.48, "asymmetry": 0.52}, "C3": {"Vzz_1e21_V_per_m2": 3.44, "asymmetry": 0.59}, "C4": {"Vzz_1e21_V_per_m2": 3.4, "asymmetry": 0.09}, "C5": {"Vzz_1e21_V_per_m2": 3.38, "asymmetry": 0.14}, "O1": {"Vzz_1e21_V_per_m2": -11.9, "asymmetry": 0.72, "isotope": "17O", "quadrupole_coupling_size_MHz": 7.39, "highest_NQR_line_MHz": 2.05}, "O2": {"Vzz_1e21_V_per_m2": -11.2, "asymmetry": 0.77, "isotope": "17O", "quadrupole_coupling_size_MHz": 6.93, "highest_NQR_line_MHz": 1.9}, "O3": {"Vzz_1e21_V_per_m2": -11.5, "asymmetry": 0.78, "isotope": "17O", "quadrupole_coupling_size_MHz": 7.12, "highest_NQR_line_MHz": 1.95}, "O4": {"Vzz_1e21_V_per_m2": -12.5, "asymmetry": 0.66, "isotope": "17O", "quadrupole_coupling_size_MHz": 7.74, "highest_NQR_line_MHz": 2.17}}}, "ground_state": {"method": "r²SCAN+rVV10", "program": "dft", "energy_above_hull_meV_per_atom": 180, "magnetic_order": "none"}, "notes_on_the_results": {"notes": ["Among the atoms of N, Vzz lies along 2 different directions.", "By Löwdin's projections, N's p orbital along the axis of Vzz holds 1.53 electrons, and the two across it 1.18 each on average. These counts move charge from anions to cations, so they compare only between sites with like neighbours, and to about 0.03 electron. In our tests such counts followed large changes of a gradient, but not always those of about 10%.", "The remaining notes are on the crystal's structure and ground state.", "The crystal's relaxation moved far from the starting structure.", "Its volume ends 5% smaller than in the measured structure from which it began. The calculation leaves out thermal and zero-point expansion."]}, "run_times": {"this_property": ["r²SCAN+rVV10 single point with electric field gradients (78 atoms, 60 k-points): 26 s on 16 vCPUs (AMD EPYC).", "r²SCAN+rVV10 single point (78 atoms, 60 k-points): 48 s on 16 vCPUs (AMD EPYC).", "Together these used 20 vCPU-minutes."]}}